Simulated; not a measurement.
{"formula": "SrCaAg2F6", "space_group": "P2_1/c", "property": "elastic stiffness", "method": {"name": "r²SCAN, from the stresses under strains of about 1% with the atoms relaxed, at 0 K", "program": "dft", "known_error": "In our tests of r²SCAN on semiconductors and insulators without moments, the bulk modulus was typically 6% from the measured one (167 crystals), and the shear modulus 4%, mostly too high (57)."}, "notes": ["The constants are the independent ones, in Voigt's notation, with x along a and y in the plane of a and b.", "The first three moduli are a polycrystal's, as Hill's means of Reuss's and Voigt's bounds, and they give the sound speeds and the Debye temperature. The hydrostatic bulk modulus is a single crystal's, in the limit of zero pressure. The minimum conductivity is Cahill's estimate of what vibrations alone would carry in the same solid fully disordered, at high temperature, and isn't the crystal's.", "An elastically stable crystal can still have unstable vibrations.", "The remaining notes are on the crystal's structure and ground state.", "r²SCAN puts Cu's and Ag's filled d levels too high, so such a compound's gap is typically 1 to 2 eV too narrow, and can close."], "structure": {"cell": {"a": 5.97, "b": 6.201, "c": 10.456, "beta": 124.26}, "sites": [["Ag", "4e", 0.2695, 0.0609, 0.7504], ["Sr", "2a", 0, 0, 0], ["Ca", "2d", 0.5, 0, 0.5], ["F", "4e", 0.1291, 0.0834, 0.2608], ["F", "4e", 0.262, 0.6778, 0.0709], ["F", "4e", 0.4051, 0.1957, 0.0765]], "relaxed_in": "r²SCAN", "starting_structure": "a calculated one from the Alexandria database"}, "values": {"bulk_modulus_GPa": 61.1, "shear_modulus_GPa": 16.7, "young_modulus_GPa": 45.9, "poisson_ratio": 0.37, "elastically_stable": true, "elastic_constants_GPa": {"C11": 74.7, "C12": 63.7, "C13": 40.2, "C22": 109, "C23": 46.1, "C33": 83.4, "C44": 16.7, "C55": 10.0, "C66": 24.1, "C15": 1.8, "C25": 3.1, "C35": -2.4, "C46": 1.6}, "density_g_per_cm3": 4.75, "hydrostatic_bulk_modulus_GPa": 59.2, "bulk_modulus_bounds_GPa": [59.2, 63.0], "shear_modulus_bounds_GPa": [15.4, 18.0], "universal_anisotropy_index": 0.91, "bulk_over_shear_modulus": 3.66, "young_moduli_along_x_y_z_GPa": [34.7, 52.1, 57.8], "linear_compressibilities_along_x_y_z_per_TPa": [8.53, 1.12, 7.25], "longitudinal_sound_speed_km_per_s": 4.19, "transverse_sound_speed_km_per_s": 1.87, "mean_sound_speed_km_per_s": 2.11, "debye_temperature_K": 250, "minimum_lattice_thermal_conductivity_W_per_m_K": 0.7}, "ground_state": {"method": "r²SCAN", "program": "dft", "energy_above_hull_meV_per_atom": 94, "magnetic_order": "none"}, "run_times": {"this_property": ["r²SCAN relaxation in a fixed cell for the elastic constants, 9 runs (20 atoms, 60 k-points): from 6 s (1 step) to 36 s (4 steps) on 16 vCPUs, summing to 2.6 min."]}}